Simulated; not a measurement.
{"property": "core-level binding energies and their shifts (XPS)", "surface": "Ir(111), with a quarter layer of O in fcc hollows (2×2)", "species": "CCTBA (dicobalt hexacarbonyl tert-butylacetylene), after a reaction on the surface. It is split into C10H10Co2O4 (bonded to the surface's Ir), CO (bonded to the surface's Ir and O) and CO2 (with O from the slab, with no bond to the surface). Within the adsorbate 3 Co–C bonds opened and 1 Co–C bond formed. Within the slab 5 Ir–O bonds opened.", "structure_from": "r²SCAN+rVV10 in our DFT code relaxed it, after a search with a learned potential. That search was for the whole adsorbate and met this product on the way, so other products may lie lower, and the barrier to it wasn't calculated. In that functional it lies at -5.17 eV from the clean slab and the free adsorbate.", "series": ["Core levels of the products of the adsorption of CCTBA on metals with adsorbed O, changing the metal, with its usual cover of O"], "slab": "The slab was cut from the bulk crystal, with 4 atomic layers. The lowest 2 are held at the bulk's places. Here its cell has 64 Ir, 10 O, 12 C, 2 Co and 10 H in all, on 1.02 nm², which makes 0.98 of the added species per nm².", "definition": "A binding energy is the energy that takes one electron out of that atom's core shell, with the other electrons relaxed and the nuclei held, as in the main line of an X-ray photoelectron spectrum (XPS). It counts from the Fermi level. For a shift from a gas, the clean face's work function is added. A shift is this line less the other, so that a positive one is a higher binding energy. Its initial-state part is the change in the depth of the shell's Kohn–Sham level without a hole, and its final-state part is the rest, which is negative where the hole is better screened. Satellites, multiplets and vibrations are left out.", "method": "Plane-wave PAW DFT in VASP 6.6.1, in r²SCAN, RPBE and PBEsol, all on that one structure, with a cutoff of 450 eV, real-space projectors, Gaussian smearing of 0.15 eV, a shifted 3×3 mesh, and the Coulomb kernel cut off across the vacuum. The PAW files are Ir, O, C, Co and H. Each energy is the difference of two self-consistent total energies, with and without the hole (ΔSCF). The hole is spherical and has no spin, and the rest of the core is frozen. The runs have no spin. The electron goes to the Fermi level. Our own classical correction, for a charge and its mirror image with the calculated dipole, takes out the repulsion of the hole's periodic images. Charges are Bader's, from critic2, and count the hole's own. They're only a rough guide to a shift, since a hole makes its atom's basin swell, and the border between two atoms of one element moves easily. So a species' gain of Bader electrons overstates what the hole draws from the slab, most of all where its atom is bonded to the surface. A bond here is a distance within about 0.4 Å of the sum of two covalent radii.", "scale": "The calculation gives only differences, so each functional is made to match one measured line of each element, which no shift depends on: Co 2p3/2 at 778.06 eV from the Fermi level in CoTe₂ (as given by Shelke et al., 2025); C 1s at 290.84 eV in CH4 gas (as given by Wang and Chong, 2025); O 1s at 539.9 eV in H2O gas (as given by Ozaki et al., 2016); Ir 4f7/2 at 60.8 eV from the Fermi level in iridium (as given by the X-Ray Data Booklet).", "known_errors": "Our lab check was on faces of metals, clean and with atoms or small molecules. r²SCAN missed 19 measured shifts of the substrate's own top atoms by 0.07 eV on average, or 20% of their mean size (RPBE by 0.06 eV and PBEsol by 0.06 eV), and by 0.1 at most, and had the right sign in 15 of the 15 of 0.2 eV or more. It missed 34 binding energies by 0.20 eV on average, or 0.05% (RPBE by 0.26 eV and PBEsol by 0.27 eV), and by 0.7 at most. In a change of those from one species or surface to another it missed by 0.29 eV, or 23% of the changes' mean size. That met our own marks. It had no case like this one, with such a species on this sort of substrate, so these values' errors may be larger. A transition metal's own line in a compound is less sure: r²SCAN missed 6 measured shifts of Ti, Cr, Fe and Co between gases by 0.45 eV on average, or 18% (HSE06 by 0.30 eV). The scale of Co is set in a metallic crystal, and carries over to other materials less well. On such scales r²SCAN's binding energies of gases were off from measurements by -0.1 to +0.1 eV for Sn, -1.2 to -0.3 eV for Ti, -1.1 to -0.3 eV for Cr, +0.3 to +0.4 eV for Fe and +0.2 to +0.9 eV for Co (at most 0.3%), and no other element was tested. A distance between such a line and another element's has that error too, and shifts between like compounds should be surer. On the molecules by which we chose the PAW files, r²SCAN's shifts differed on average from those of all-electron PySCF, whose whole core relaxes, by 0.04 eV for Co (5%; 2 molecules; 0.17 eV in the final-state part alone), 0.05 eV for C (1%; 10 molecules; 0.03 eV in the final-state part alone) and 0.03 eV for O (2%; 8 molecules; 0.05 eV in the final-state part alone). No all-electron calculation has tested the frozen core of Ir. In tests on Al, Cu or Ru, a line moved by 0.02 eV on average and 0.07 at most with the holes twice as far apart, at the same coverage (6 holes, in PBEsol); by 0.01 eV on average and 0.02 at most with a finer k-mesh (6 holes, in PBEsol); by 0.04 eV on average and 0.14 at most with a cutoff of 600 eV and exact projectors (6 holes, in r²SCAN). At the top of a tall species the holes' distance moved one by 0.11 eV. No thicker slab of a metal was tested. No shift of a surface species from a free molecule was checked against measurements, and such a one also has the error of the face's vacuum level. The lines are for this coverage, and include the field of the species in the other cells. In three PBEsol tests outside metals, a quarter of the coverage moved a line by 0.14 to 0.37 eV, or 14 to 27% of the species' change to the vacuum level. A line also depends on its structure: bonds 0.02 Å shorter moved one molecule's Hf 4f by 0.22 eV.", "not_calculated": "The lines of 6 further sorts of atom in or beside the species.", "substrate": {"about": "Its own lines are of a hole in a supercell of 64 atoms of the bulk crystal, at the slab's calculated lattice. The scales' crystals have lattices of their own, so even a pure metal's line can differ a little from the one that sets its scale.", "binding_energy_eV": {"Ir 4f7/2": {"r²SCAN": 60.81, "RPBE": 60.81, "PBEsol": 60.81}}, "clean_face's_work_function_eV": {"r²SCAN": 5.71, "RPBE": 5.47, "PBEsol": 5.73}, "work_function_with_the_species_in_r²SCAN_eV": 5.49}, "lines": [{"line": "Co 2p3/2", "atom": "Co1", "which_is": "Co in C10H10Co2O4, bonded to 3 C and Co, and to 4 Ir of the surface", "atoms_like_it_with_itself": 1, "bond_lengths_ang": {"C": [1.72, 1.86, 2.0], "Co": [2.47], "surface Ir": [2.35, 2.53, 3.02, 3.07]}, "height_over_the_clean_face's_outermost_heavy_atom_ang": 0.8, "binding_energy_eV": {"r²SCAN": 778.91, "RPBE": 778.93, "PBEsol": 778.93}, "shifts": [{"from": "free CCTBA's Co bonded to 5 C and Co", "eV": {"r²SCAN": -2.25, "RPBE": -2.34, "PBEsol": -2.2}, "initial-state_part_in_r²SCAN_eV": 0.01, "final-state_part_in_r²SCAN_eV": -2.26}], "in_r²SCAN": {"bader_charge_without_and_with_the_hole_e": [0.52, 0.35], "species'_gain_of_bader_electrons_with_the_hole": 0.98, "correction_for_the_hole's_images_already_included_eV": 0.0}}, {"line": "C 1s", "atom": "C2", "which_is": "C in C10H10Co2O4, bonded to O and Co, and to Ir of the surface", "atoms_like_it_with_itself": 1, "bond_lengths_ang": {"O": [1.18], "Co": [1.95], "surface Ir": [1.97]}, "height_over_the_clean_face's_outermost_heavy_atom_ang": 0.7, "binding_energy_eV": {"r²SCAN": 285.6, "RPBE": 285.53, "PBEsol": 285.74}, "shifts": [{"from": "free CCTBA's C bonded to O and Co (the mean of 6 such atoms, at 293.23 eV in r²SCAN, which lie from 293.15 to 293.38)", "eV": {"r²SCAN": -1.92, "RPBE": -1.89, "PBEsol": -1.77}, "initial-state_part_in_r²SCAN_eV": 0.91, "final-state_part_in_r²SCAN_eV": -2.83}], "in_r²SCAN": {"bader_charge_without_and_with_the_hole_e": [0.83, 0.12], "species'_gain_of_bader_electrons_with_the_hole": 1.07, "correction_for_the_hole's_images_already_included_eV": 0.0}}, {"line": "O 1s", "atom": "O3", "which_is": "O in C10H10Co2O4, bonded to C", "atoms_like_it_with_itself": 2, "bond_lengths_ang": {"C": [1.18]}, "height_over_the_clean_face's_outermost_heavy_atom_ang": 1.6, "binding_energy_eV": {"r²SCAN": 530.49, "RPBE": 530.49, "PBEsol": 530.6}, "shifts": [{"from": "free CCTBA's O bonded to C", "eV": {"r²SCAN": -3.32, "RPBE": -3.35, "PBEsol": -3.21}, "initial-state_part_in_r²SCAN_eV": -0.43, "final-state_part_in_r²SCAN_eV": -2.89}], "in_r²SCAN": {"bader_charge_without_and_with_the_hole_e": [-1.11, -0.74], "species'_gain_of_bader_electrons_with_the_hole": 0.91, "range_of_the_like_atoms'_initial-state_shifts_from_this_one_eV": [0.0, 0.27], "correction_for_the_hole's_images_already_included_eV": 0.0}}, {"line": "O 1s", "atom": "O4", "which_is": "O in C10H10Co2O4, bonded to C", "atoms_like_it_with_itself": 2, "bond_lengths_ang": {"C": [1.15]}, "height_over_the_clean_face's_outermost_heavy_atom_ang": 2.2, "binding_energy_eV": {"r²SCAN": 531.95, "RPBE": 531.86, "PBEsol": 531.95}, "shifts": [{"from": "free CCTBA's O bonded to C", "eV": {"r²SCAN": -1.86, "RPBE": -1.98, "PBEsol": -1.85}, "initial-state_part_in_r²SCAN_eV": 0.41, "final-state_part_in_r²SCAN_eV": -2.27}], "in_r²SCAN": {"bader_charge_without_and_with_the_hole_e": [-1.12, -0.72], "species'_gain_of_bader_electrons_with_the_hole": 0.89, "range_of_the_like_atoms'_initial-state_shifts_from_this_one_eV": [0.0, 0.28], "correction_for_the_hole's_images_already_included_eV": -0.01}}, {"line": "Co 2p3/2", "atom": "Co5", "which_is": "Co in C10H10Co2O4, bonded to 5 C and Co", "atoms_like_it_with_itself": 1, "bond_lengths_ang": {"C": [1.74, 1.94, 1.95, 2.05, 2.18], "Co": [2.47]}, "height_over_the_clean_face's_outermost_heavy_atom_ang": 1.1, "binding_energy_eV": {"r²SCAN": 778.96, "RPBE": 779.02, "PBEsol": 779.05}, "shifts": [{"from": "free CCTBA's Co bonded to 5 C and Co", "eV": {"r²SCAN": -2.2, "RPBE": -2.24, "PBEsol": -2.08}, "initial-state_part_in_r²SCAN_eV": 0.2, "final-state_part_in_r²SCAN_eV": -2.4}], "in_r²SCAN": {"bader_charge_without_and_with_the_hole_e": [0.58, 0.43], "species'_gain_of_bader_electrons_with_the_hole": 0.98, "correction_for_the_hole's_images_already_included_eV": 0.0}}, {"line": "C 1s", "atom": "C6", "which_is": "C in CO, bonded to O, and to O and Ir of the surface", "atoms_like_it_with_itself": 1, "bond_lengths_ang": {"O": [1.21], "surface O": [1.3], "surface Ir": [2.09]}, "height_over_the_clean_face's_outermost_heavy_atom_ang": 0.8, "binding_energy_eV": {"r²SCAN": 286.2, "RPBE": 286.11, "PBEsol": 286.29}, "shifts": [{"from": "free CCTBA's C bonded to O and Co (the mean of 6 such atoms, at 293.23 eV in r²SCAN, which lie from 293.15 to 293.38)", "eV": {"r²SCAN": -1.32, "RPBE": -1.32, "PBEsol": -1.22}, "initial-state_part_in_r²SCAN_eV": 0.99, "final-state_part_in_r²SCAN_eV": -2.31}], "in_r²SCAN": {"bader_charge_without_and_with_the_hole_e": [1.58, 0.57], "species'_gain_of_bader_electrons_with_the_hole": 1.51, "correction_for_the_hole's_images_already_included_eV": 0.0}}, {"line": "C 1s", "atom": "C7", "which_is": "C in C10H10Co2O4, bonded to H, C and Co, and to Ir of the surface", "atoms_like_it_with_itself": 1, "bond_lengths_ang": {"H": [1.09], "C": [1.39], "Co": [2.05], "surface Ir": [2.0]}, "height_over_the_clean_face's_outermost_heavy_atom_ang": 0.9, "binding_energy_eV": {"r²SCAN": 283.03, "RPBE": 283.13, "PBEsol": 283.29}, "shifts": [{"from": "free CCTBA's C bonded to H, C and 2 Co", "eV": {"r²SCAN": -1.44, "RPBE": -1.49, "PBEsol": -1.36}, "initial-state_part_in_r²SCAN_eV": 0.84, "final-state_part_in_r²SCAN_eV": -2.28}], "in_r²SCAN": {"bader_charge_without_and_with_the_hole_e": [-0.29, -1.16], "species'_gain_of_bader_electrons_with_the_hole": 1.04, "correction_for_the_hole's_images_already_included_eV": 0.0}}, {"line": "C 1s", "atom": "C8", "which_is": "C in C10H10Co2O4, bonded to O and 2 Co, and to Ir of the surface", "atoms_like_it_with_itself": 1, "bond_lengths_ang": {"O": [1.18], "Co": [1.94, 2.0], "surface Ir": [2.11]}, "height_over_the_clean_face's_outermost_heavy_atom_ang": 1.0, "binding_energy_eV": {"r²SCAN": 285.4, "RPBE": 285.36, "PBEsol": 285.56}, "shifts": [{"from": "free CCTBA's C bonded to O and Co (the mean of 6 such atoms, at 293.23 eV in r²SCAN, which lie from 293.15 to 293.38)", "eV": {"r²SCAN": -2.11, "RPBE": -2.07, "PBEsol": -1.95}, "initial-state_part_in_r²SCAN_eV": 0.71, "final-state_part_in_r²SCAN_eV": -2.82}], "in_r²SCAN": {"bader_charge_without_and_with_the_hole_e": [0.74, 0.04], "species'_gain_of_bader_electrons_with_the_hole": 1.03, "correction_for_the_hole's_images_already_included_eV": 0.0}}, {"line": "C 1s", "atom": "C9", "which_is": "C in CO, bonded to O, and to O of the surface", "atoms_like_it_with_itself": 1, "bond_lengths_ang": {"O": [1.16], "surface O": [1.16]}, "height_over_the_clean_face's_outermost_heavy_atom_ang": 2.4, "binding_energy_eV": {"r²SCAN": 289.01, "RPBE": 288.64, "PBEsol": 288.74}, "shifts": [{"from": "free CCTBA's C bonded to O and Co (the mean of 6 such atoms, at 293.23 eV in r²SCAN, which lie from 293.15 to 293.38)", "eV": {"r²SCAN": 1.5, "RPBE": 1.22, "PBEsol": 1.23}, "initial-state_part_in_r²SCAN_eV": 1.51, "final-state_part_in_r²SCAN_eV": -0.01}], "in_r²SCAN": {"bader_charge_without_and_with_the_hole_e": [2.23, 0.97], "species'_gain_of_bader_electrons_with_the_hole": 1.64, "correction_for_the_hole's_images_already_included_eV": -0.03}}, {"line": "Ir 4f7/2", "atom": "Ir10", "which_is": "surface Ir bonded to 9 Ir, and to C and Co of the species", "atoms_like_it_with_itself": 2, "bond_lengths_ang": {"Ir": "2.73 to 2.81", "species C": [2.0], "species Co": [3.07]}, "height_over_the_clean_face's_outermost_heavy_atom_ang": -1.1, "binding_energy_eV": {"r²SCAN": 60.66, "RPBE": 60.66, "PBEsol": 60.65}, "shifts": [{"from": "the substrate's own line", "eV": {"r²SCAN": -0.15, "RPBE": -0.15, "PBEsol": -0.16}, "initial-state_part_in_r²SCAN_eV": -0.25, "final-state_part_in_r²SCAN_eV": 0.1}], "in_r²SCAN": {"bader_charge_without_and_with_the_hole_e": [0.04, -0.13], "correction_for_the_hole's_images_already_included_eV": 0.0}}, {"line": "O 1s", "atom": "O11", "which_is": "surface O bonded to Ir, and to C of the species", "atoms_like_it_with_itself": 1, "bond_lengths_ang": {"Ir": [2.07], "species C": [1.3]}, "height_over_the_clean_face's_outermost_heavy_atom_ang": 0.8, "binding_energy_eV": {"r²SCAN": 530.25, "RPBE": 530.31, "PBEsol": 530.49}, "in_r²SCAN": {"bader_charge_without_and_with_the_hole_e": [-1.04, -0.7], "correction_for_the_hole's_images_already_included_eV": 0.0}}, {"line": "Ir 4f7/2", "atom": "Ir12", "which_is": "surface Ir bonded to 9 Ir, and to C of the species", "atoms_like_it_with_itself": 2, "bond_lengths_ang": {"Ir": "2.66 to 2.77", "species C": [2.09]}, "height_over_the_clean_face's_outermost_heavy_atom_ang": -1.2, "binding_energy_eV": {"r²SCAN": 60.53, "RPBE": 60.53, "PBEsol": 60.53}, "shifts": [{"from": "the substrate's own line", "eV": {"r²SCAN": -0.28, "RPBE": -0.28, "PBEsol": -0.28}, "initial-state_part_in_r²SCAN_eV": -0.41, "final-state_part_in_r²SCAN_eV": 0.13}], "in_r²SCAN": {"bader_charge_without_and_with_the_hole_e": [0.05, -0.12], "range_of_the_like_atoms'_initial-state_shifts_from_this_one_eV": [0.0, 0.21], "correction_for_the_hole's_images_already_included_eV": 0.0}}, {"line": "Ir 4f7/2", "atom": "Ir13", "which_is": "surface Ir bonded to 9 Ir, and to Co of the species", "atoms_like_it_with_itself": 2, "bond_lengths_ang": {"Ir": "2.66 to 2.73", "species Co": [3.02]}, "height_over_the_clean_face's_outermost_heavy_atom_ang": -1.2, "binding_energy_eV": {"r²SCAN": 60.34, "RPBE": 60.35, "PBEsol": 60.37}, "shifts": [{"from": "the substrate's own line", "eV": {"r²SCAN": -0.47, "RPBE": -0.46, "PBEsol": -0.44}, "initial-state_part_in_r²SCAN_eV": -0.47, "final-state_part_in_r²SCAN_eV": 0.0}], "in_r²SCAN": {"bader_charge_without_and_with_the_hole_e": [-0.04, -0.2], "range_of_the_like_atoms'_initial-state_shifts_from_this_one_eV": [0.0, 0.29], "correction_for_the_hole's_images_already_included_eV": 0.0}}], "agreement_of_the_functionals": {"shifts_whose_sign_they_agree_on": 12, "shifts_whose_sign_they_disagree_on": 0, "their_mean_span": "0.12 eV, or 8% of the shifts' mean size"}, "clean_face's_top_atoms'_binding_energies_in_r²SCAN_eV": ["O bonded to 3 Ir, 0.0 Å deep: 530.22", "Ir bonded to O and 9 Ir, 1.2 Å deep: 60.71", "Ir bonded to 9 Ir, 1.3 Å deep: 60.08", "Ir bonded to 12 Ir, 3.4 Å deep: 60.88"], "structure": {"about": "In Å, with z along the outward normal. The atoms with lines are numbered, and the rest of the species and the slab's nearest atoms follow.", "cell_ang": [[10.844, 0.0, 0.0], [-5.422, 9.391, 0.0], [0.0, 0.0, 23.0]], "atoms": ["Co1 0.00 0.00 0.00", "C2 3.65 2.09 -0.05", "O3 0.41 2.72 0.88", "O4 -2.45 -0.49 1.39", "Co5 2.35 0.68 0.31", "C6 5.54 -0.35 -0.01", "C7 2.25 -1.36 0.14", "C8 0.79 1.82 0.21", "C9 5.84 -3.68 1.67", "Ir10 2.26 -0.98 -1.83", "O11 6.19 0.78 0.00", "Ir12 5.02 -0.98 -1.92", "Ir13 -1.80 1.36 -2.01", "C 2.32 -2.28 2.87", "C 0.99 -1.71 2.33", "C 0.05 -2.91 2.06", "C 0.38 -0.79 3.38", "C 1.19 -1.04 0.98", "C 2.87 0.96 1.95", "O 3.24 1.19 3.00", "O 4.20 2.95 0.56", "O 5.23 -0.99 0.97", "O 4.82 -3.93 1.18", "C -1.46 -0.30 0.86", "H 2.14 -2.68 3.87", "H 3.10 -1.52 2.94", "H 2.68 -3.10 2.24", "H 0.48 -3.57 1.30", "H -0.06 -3.48 2.99", "H -0.94 -2.61 1.74", "H 1.07 0.01 3.66", "H -0.55 -0.34 3.06", "H 0.17 -1.37 4.28", "H 3.09 -1.94 0.52", "O 6.86 -3.44 2.18", "Ir 3.62 1.42 -1.89", "Ir -4.48 1.36 -1.98", "Ir 0.89 1.46 -1.87", "Ir -0.51 -1.04 -2.04", "O -3.16 5.27 -0.71", "Ir -3.16 2.14 -4.16", "Ir 6.29 -3.31 -1.97", "Ir -0.42 2.13 -4.17", "Ir 7.70 -0.98 -2.06", "Ir -3.15 3.69 -1.96", "Ir -1.80 -0.21 -4.20", "Ir 3.67 -3.32 -1.98", "Ir -0.47 3.72 -2.03", "Ir 6.32 -0.22 -4.20", "Ir 0.86 -3.32 -1.96", "Ir 3.61 -0.22 -4.16", "Ir 4.97 -2.57 -4.19", "Ir 0.92 -0.21 -4.16", "Ir 2.27 -2.52 -4.17", "Ir -0.42 -5.67 -2.03", "Ir 7.66 -5.62 -2.03", "O 7.69 -4.08 -0.69"]}, "run_times": ["the ground state of a slab in VASP, in PBEsol and then RPBE and then r²SCAN (98 atoms): 4,091 s on 16 vCPUs (Intel Xeon).", "a core hole of a slab in VASP, in PBEsol and then RPBE and then r²SCAN, 13 runs (98 atoms): 2,591 to 4,646 s each on 16 vCPUs (AMD EPYC, Intel Xeon)."]}